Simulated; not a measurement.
{"formula": "MgCdZn2O4", "space_group": "I-42m", "property": "surface energy and band edges", "of": {"face": "(1 1 0)", "terminations": ["MgCdO2, with O at 1.53 Å beneath it as cut", "O, with 2 Zn at 0.14 Å beneath it as cut"]}, "method": {"name": "r²SCAN on a slab, with HSE06 for the band edges that are marked so", "program": "dft", "known_error": "In our tests on ten faces, ionisation energies were on average 0.4 eV off in HSE06 and 0.8 in r²SCAN, and up to 1.1 and 1.7 too low (MgO), and seven faces' affinities 0.3 and 0.4 eV off on average, and up to 0.9 and 1.2; the surface energy is untested."}, "notes": ["The cut breaks 6.5 Zn–O (1.99 Å), 3.3 Cd–O (2.18 Å) and 3.3 Mg–O (1.96 Å) bonds per nm², for the two new faces together.", "The slab's two sides differ, so its energy and stress are their means, and any pair of numbers is in the order of the terminations.", "The slab is bare and stoichiometric. A learned potential (PET-OMat) chose its cut and starting positions, from which r²SCAN relaxed it, with its middle held. A reconstruction may have been missed.", "The remaining notes are on the crystal's structure and ground state.", "The gap of an oxide of Zn, Cd, In or tetravalent Sn in r²SCAN is often half the real one."], "structure": {"cell": {"a": 4.715, "c": 9.195}, "sites": [["Mg", "2a", 0, 0, 0], ["Cd", "2b", 0, 0, 0.5], ["Zn", "4d", 0, 0.5, 0.25], ["O", "8i", 0.2293, 0.2293, 0.1334]], "relaxed_in": "r²SCAN", "starting_structure": "a calculated one from the Alexandria database", "slab": {"atoms": 48, "thickness_A": 20.0, "surface_cell": {"a": 5.68, "b": 5.68, "gamma": 108.1}}}, "values": {"mean_surface_energy_J_per_m2": 1.16, "ionisation_energy_eV": [5.34, 6.43], "electron_affinity_eV": [4.01, 5.1], "ionisation_energy_hse06_eV": [6.1, 7.21], "electron_affinity_hse06_eV": [3.63, 4.73], "mean_tensile_surface_stress_averaged_over_directions_N_per_m": -0.6, "outer_atoms_move_out_from_slab_middle_A": [{"Mg": -0.15, "Cd": -0.11, "O": -0.04}, {"O": 0.01}]}, "ground_state": {"method": "r²SCAN", "program": "dft", "energy_above_hull_meV_per_atom": 72, "magnetic_order": "none"}, "run_times": {"this_property": ["The learned potential PET-OMat, first guess at the structure, which DFT may not use (8 atoms): 10 s on 4 vCPUs (AMD EPYC).", "The learned potential PET-OMat, screening and relaxations of candidate slabs, 3 runs (at most 128 atoms): from 51 s (1 face) to 4.8 min (12 faces) on 16 vCPUs, summing to 7.0 min.", "r²SCAN relaxation in a fixed cell (56 atoms, 8 k-points, cell with vacuum, 4 steps): 4 s on one H100 GPU.", "r²SCAN single point, 3 runs: from 7 s (8 atoms, 128 k-points) to 2.5 min (56 atoms, 10 k-points, cell with vacuum) on 4 vCPUs (Intel Xeon), summing to 2.8 min.", "r²SCAN relaxation in a fixed cell, 5 runs (cell with vacuum): from 12 s (32 atoms, 9 k-points, 4 steps) to 58 s (88 atoms, 8 k-points, 4 steps) on 16 vCPUs (AMD EPYC), summing to 2.1 min.", "r²SCAN single point, 4 runs (cell with vacuum): from 14 s (40 atoms, 25 k-points) to 41 s (88 atoms, 10 k-points) on 16 vCPUs (AMD EPYC), summing to 89 s.", "r²SCAN single point, 6 runs: from 9 s (8 atoms, 150 k-points) to 32 s (32 atoms, 16 k-points, cell with vacuum) on 4 vCPUs (AMD EPYC), summing to 2.2 min.", "r²SCAN single point with band energies, 3 runs (cell with vacuum): from 29 s (40 atoms, 25 k-points, bands at 28 k-points) to 1.7 min (88 atoms, 10 k-points, bands at 18 k-points) on 16 vCPUs (AMD EPYC), summing to 2.8 min.", "r²SCAN single point with band energies, 2 runs (8 atoms, bands at 1 k-point): 6 s (75 k-points) and 8 s (147 k-points) on 4 vCPUs (AMD EPYC).", "HSE06 single point with band energies (8 atoms, 147 k-points, bands at 1 k-point): 11 s on 16 vCPUs (AMD EPYC).", "HSE06 single point, 3 runs (cell with vacuum): from 19 s (24 atoms, 9 k-points) to 50 s (56 atoms, 3 k-points) on 16 vCPUs (AMD EPYC), summing to 1.9 min.", "Together these used 4.5 vCPU-hours and 4 s of an H100.", "These runs were for 3 cuts of its faces together."]}}